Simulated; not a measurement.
{"series": "TiHF3*, on the clean faces of conductors", "what_changes": "the face", "about": "These values are gathered from the members' own records, and the series may have further members that aren't given here. A pair of members is compared in the methods that have both. The methods disagree on it if two put it in opposite orders, each by more than any stated margin, and it's otherwise too close to tell if one is within that margin. Signs are counted likewise. A percentage is null where the mean size is within the margin. Agreement between methods doesn't show that they're right.", "quantities": [{"quantity": "the energy of Ti(solid) + 3 HF(g) → TiHF3* + H2(g), in eV", "methods_and_checks": ["Plane-wave PAW DFT. rev-vdW-DF2 made the structures and vibrations, from starts that learned potentials proposed, and r²SCAN+rVV10, optB88-vdW and RPBE are single points on those structures. optB88-vdW is close kin to rev-vdW-DF2, so their agreement shows little, and RPBE has no dispersion, so it binds large fragments too weakly. A star marks what is adsorbed. Each fragment is alone in its cell on a clean face, where a film that grows is crowded and rough. Energies are electronic, with no zero-point energy unless they say so. Against 9 binding energies of H, O and small molecules on Ru, Rh and Ir, derived from measurements, the mean absolute error was 0.33 eV (29% of the mean size) in rev-vdW-DF2, 0.49 (43%) in r²SCAN+rVV10, 0.33 (29%) in optB88-vdW and 0.29 (25%) in RPBE. In rev-vdW-DF2, all of them were too strong. RPBE's error is mostly that of NH₃ and two alkanes, which it binds too weakly or not at all. In rev-vdW-DF2, 7 differences between them of over 0.2 eV (0.61 on average) were 25% off, and 100% had the right sign. So rev-vdW-DF2 missed our pass mark (0.2 eV and 25%, with differences under 50% off and 85% right in sign). Trends between faces are barely tested. No measured case had a halogen, a precursor or a large ligand, or was on Mo or a compound. In all 26 whole reactions that were checked against tabulated enthalpies (of metal halides, carbonyls and RuO₄), all four methods put the way from the gaseous precursor to the film too far uphill, by a mean 1.6 to 1.9 eV a molecule (47% to 57% of the mean size). Their spread doesn't show this error, and how it's shared among the steps is unknown."], "members": [{"member": "Al₃Ti(110)", "rev-vdW-DF2": -6.36, "r²SCAN+rVV10": -6.86, "optB88-vdW": -6.69, "RPBE": -5.45}, {"member": "γ-TiAl(110)", "rev-vdW-DF2": -6.53, "r²SCAN+rVV10": -7.08, "optB88-vdW": -6.88, "RPBE": -5.71}], "agreement": {"margin": 0.05, "all methods but RPBE": {"on_each_member's_sign": {"agree": 2, "disagree": 0}, "on_each_pair's_order": {"agree": 1, "disagree": 0}}, "all methods": {"on_each_member's_sign": {"agree": 2, "disagree": 0}, "on_each_pair's_order": {"agree": 1, "disagree": 0}}, "r²SCAN+rVV10 against rev-vdW-DF2": {"on_each_member's_sign": {"agree": 2, "disagree": 0}, "on_each_pair's_order": {"agree": 1, "disagree": 0}, "mean_difference": -0.525, "mean_absolute_difference_as_percent_of_the_mean_size": 8.1, "mean_absolute_difference_in_changes_between_members_as_percent_of_their_mean_size": 29.4}, "optB88-vdW against rev-vdW-DF2": {"on_each_member's_sign": {"agree": 2, "disagree": 0}, "on_each_pair's_order": {"agree": 1, "disagree": 0}, "mean_difference": -0.34, "mean_absolute_difference_as_percent_of_the_mean_size": 5.3, "mean_absolute_difference_in_changes_between_members_as_percent_of_their_mean_size": 11.8}, "RPBE against rev-vdW-DF2": {"on_each_member's_sign": {"agree": 2, "disagree": 0}, "on_each_pair's_order": {"agree": 1, "disagree": 0}, "mean_difference": 0.865, "mean_absolute_difference_as_percent_of_the_mean_size": 13.4, "mean_absolute_difference_in_changes_between_members_as_percent_of_their_mean_size": 52.9}}}]}